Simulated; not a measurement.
{"formula": "Na4CaCl6", "space_group": "Cmcm", "property": "spin–orbit splittings at the band edges", "method": {"name": "r²SCAN with spin–orbit coupling", "program": "dft", "known_error": "In our tests on 11 semiconductors with no atom heavier than tellurium, r²SCAN's split-off energies were typically 5% under the measured ones (in Carrier and Wei, arXiv:cond-mat/0403409), while its gaps are usually too narrow, and its spin splittings have had only one test against measurement (Sakano et al., arXiv:1205.3005)."}, "notes": ["The bands, and so the gap, were made self-consistent with spin–orbit coupling, with no atom moved.", "The crystal has an inversion, which with time reversal keeps every level twofold, so no band's spins are split.", "Coordinates of k are in the reciprocal axes of the conventional cell.", "The remaining notes are on the crystal's structure and ground state.", "The gap of a halide in r²SCAN is typically 25 to 35% too narrow, by our tests."], "structure": {"cell": {"a": 3.869, "b": 13.062, "c": 19.964}, "sites": [["Na", "8f", 0, 0.094, 0.1274], ["Na", "8f", 0, 0.36, 0.0401], ["Ca", "4c", 0, 0.845, 0.25], ["Cl", "4a", 0, 0, 0], ["Cl", "4c", 0, 0.1961, 0.25], ["Cl", "8f", 0, 0.2718, 0.5874], ["Cl", "8f", 0, 0.4451, 0.167]], "relaxed_in": "r²SCAN", "starting_structure": "a calculated one from the Alexandria database"}, "values": {"r²SCAN_gap_without_the_coupling_eV": 5.59, "r²SCAN_gap_with_the_coupling_eV": 5.57, "valence_top_at": "Γ", "conduction_bottom_at": "zone-boundary point k = (0, 1, 0)", "valence_spin_splitting_meV": 0, "valence_spin_splitting_coefficient_α_eV_Å": 0, "conduction_spin_splitting_meV": 0, "conduction_spin_splitting_coefficient_α_eV_Å": 0}, "ground_state": {"method": "r²SCAN", "program": "dft", "energy_above_hull_meV_per_atom": 18, "magnetic_order": "none"}, "notes_on_the_results": {"notes": ["Without the coupling, neither edge is a threefold level that lies clear of the other bands, so no split-off energy is given."]}, "run_times": {"this_property": ["r²SCAN+SOC single point with band energies (22 atoms, 24 k-points, with a search for the band edges over many further k-points): 29 s on 16 vCPUs (Intel Xeon)."]}}